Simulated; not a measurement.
{"formula": "RbBi(SeO4)2", "space_group": "P-3", "property": "refractive index and optical absorption", "method": {"name": "r²SCAN by independent particles, moved to HSE06's gap, without excitons, local fields, phonons or spin–orbit coupling", "program": "dft", "known_error": "In our tests on 54 crystals with direct gaps over 1.2 eV, it missed the refractive index measured below the gap by 3% on average, while Abbe numbers were about a quarter too high, and absorption near the edge was often only half the measured."}, "notes": ["If p, d or f levels of Bi form a band edge, spin–orbit coupling mixes them, which can shrink the spread between polarisations.", "The onsets share the error of HSE06's gap. In our tests on 56 compounds of Tl, Pb or Bi, HSE06 without spin–orbit coupling missed the measured gap by 0.5 eV on average, and was usually too wide.", "The remaining notes are on the crystal's structure and ground state.", "With spin–orbit coupling a gap in r²SCAN is usually too narrow, so it needn't be nearer the real one than the gap without."], "caution": "Some of these results are doubtful; see the notes after them.", "structure": {"cell": {"a": 5.294, "c": 8.829}, "sites": [["Rb", "1a", 0, 0, 0], ["Bi", "1b", 0, 0, 0.5], ["Se", "2d", "1/3", "2/3", 0.2668], ["O", "2d", "1/3", "2/3", 0.0838], ["O", "6g", 0.0486, 0.3642, 0.3322]], "relaxed_in": "r²SCAN", "starting_structure": "a calculated one, made by putting other elements into a structure from the Materials Project or the Crystallography Open Database and relaxing it with the learned potential PET-OMat"}, "values": {"refractive_index_at_long_wavelengths": 1.77, "electronic_permittivity": 3.13, "refractive_index_at_589_nm": 1.81, "refractive_index_at_589_nm_by_polarisation": {"across c": 1.79, "along c": 1.84}, "birefringence_at_long_wavelengths": 0.045, "birefringence_at_589_nm": 0.048, "abbe_number": 31, "onset_of_direct_absorption_at_1_per_μm_eV": 4.92, "onset_above_band_gap_eV": 0.09, "onset_of_direct_absorption_at_10_per_μm_eV": 5.2, "direct_absorption_at_589_nm_per_μm": 0, "efficiency_of_an_ideal_solar_cell_0.5_μm_thick_by_direct_absorption_percent": 0.0}, "ground_state": {"method": "r²SCAN", "program": "dft", "energy_above_hull_meV_per_atom": 25, "magnetic_order": "none"}, "notes_on_the_results": {"notes": ["Every transition is moved up by 0.94 eV, which makes the least direct gap 4.89 eV, as in HSE06. The band gap in HSE06 is 4.83 eV, and without phonons nothing is absorbed between the two.", "The transition across r²SCAN's least direct gap, at A, is allowed: its Kane energy 2|p|²/m is 1.47 eV, as a mean over polarisations (0.00 across c and 4.4 along c).", "Some polarisation reaches 1 per μm at 4.89 eV, and at 5.16 eV all of them do, a spread of 0.27 eV. By axis, it is first reached at 5.16 eV across c and 4.89 eV along c.", "Up to 12 eV, the mean ε₂, smoothed by 0.1 eV, has peaks of 2.6 at 5.4 eV, 4.7 at 7.1 eV and 2.8 at 10.4 eV.", "Spin–orbit coupling, which is left out, narrows the least direct gap by 0.53 eV, and may move the onsets by as much.", "The remaining notes are on the crystal's structure and ground state.", "The crystal lies 25 meV per atom above another structure of this formula, one built by analogy with a form of RbLaSe₂O₈, in space group P2_1/c.", "Without spin–orbit coupling, a wide gap in r²SCAN of an oxide of Bi is typically within about 10% of the measured edge of absorption."]}, "run_times": {"this_property": ["HSE06 single point with band energies (12 atoms, 24 k-points, bands at 3 k-points): 12 s on 16 vCPUs (AMD EPYC 9R45).", "r²SCAN single point with independent-particle optics (12 atoms, 81 k-points, 95 bands, k·p interpolation between the k-points): 71 s on 4 vCPUs (Intel Xeon).", "r²SCAN single point with independent-particle optics (12 atoms, 81 k-points, 1 k-point for the optics, 24 empty bands): 19 s on 4 vCPUs (Intel Xeon).", "Together these used 9.2 vCPU-minutes."]}}